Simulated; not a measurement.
{"formula": "Li6CrCl8", "space_group": "I4/mmm", "property": "effective masses", "method": {"name": "r²SCAN+U without spin–orbit coupling or phonons, as the bare bands' conductivity masses, averaged over each edge's carriers at 300 K", "program": "The DFT code and BoltzTraP2 26.3.1"}, "notes": ["A carrier's mass is the harmonic mean over directions.", "The distance to the next band is the least at one k-point, among the states within 0.1 eV of the edge.", "A density-of-states mass is that of one band with both spins which would hold as many carriers.", "The moments are held in their order, which a real crystal may have lost at 300 K. Another order, even of nearly the same energy, can halve or double a heavy mass.", "These masses can depend strongly on the U, and with the same U two codes differed by a quarter in one of our tests. Real carriers in such a crystal may hop as small polarons, which are left out.", "Coordinates of k are in the reciprocal axes of the conventional cell.", "The remaining notes are on the crystal's structure and ground state.", "In our tests on five chlorides and bromides, the gap in r²SCAN with a U was up to 1.5 eV too narrow.", "r²SCAN+U can choose the wrong magnetic order, or give one to a crystal that really has none.", "With a U, an order of the d orbitals can distort a crystal far more than it really does."], "caution": "Some of these results are doubtful; see the notes after them.", "values": {"electron_mass_mₑ": 3.3, "electron_masses_by_direction_mₑ": {"in the ab plane": 2.3, "along c": 30}, "electron_density_of_states_mass_mₑ": 3.1, "effective_density_of_conduction_states_at_300_K_per_cm3": 1.4e+20, "conduction_bottom_at": "zone-boundary point k = (0.5, 0.5, 0.5)", "distance_to_the_next_conduction_band_of_its_spin_eV": 4.02, "distance_to_the_conduction_bottom_of_the_other_spin_eV": 2.05, "hole_mass_mₑ": 4.2, "hole_masses_by_direction_mₑ": {"in the ab plane": 6.3, "along c": 2.5}, "hole_density_of_states_mass_mₑ": 2.4, "effective_density_of_valence_states_at_300_K_per_cm3": 9.6e+19, "valence_top_at": "Γ", "distance_to_the_next_valence_band_of_its_spin_eV": 1.33, "distance_to_the_valence_top_of_the_other_spin_eV": 2.75}, "structure": {"cell": {"a": 7.184, "c": 10.532}, "sites": [["Li", "4c", 0, 0.5, 0], ["Li", "8f", 0.25, 0.25, 0.25], ["Cr", "2a", 0, 0, 0], ["Cl", "4d", 0, 0.5, 0.25], ["Cl", "4e", 0, 0, 0.2566], ["Cl", "8h", 0.2382, 0.2382, 0]], "relaxed_in": "r²SCAN+U (U = 1 eV on Cr)", "starting_structure": "a calculated one from the Alexandria database"}, "ground_state": {"method": "r²SCAN+U", "program": "dft", "energy_above_hull_meV_per_atom": 8, "magnetic_order": "ferromagnetic"}, "notes_on_the_results": {"notes": ["The gap of these bands, 1.23 eV, is well under HSE06's, 2.93, but HSE06 can overstate the gaps of such compounds, so either may be the nearer.", "The remaining notes are on the crystal's structure and ground state.", "The crystal's relaxation began in space group Fm-3m with 15 atoms in the primitive cell, and didn't keep that symmetry.", "The spins lie 7.2 Å or more apart and hardly couple, so they would be paramagnetic at all but the lowest temperatures."], "on_the_method": {"known_error": "We have no test on magnets or on bands as narrow as its electrons' and holes', whose masses depend strongly on the functional and the U, and whose real carriers often hop as small polarons."}}, "run_times": {"this_property": ["r²SCAN+U single point with band energies, 4 runs (15 atoms, 256 k-points, spin-polarised): from 12 s (bands at 27 k-points) to 51 s (bands at 320 k-points) on 16 vCPUs (Intel Xeon), summing to 1.9 min.", "BoltzTraP2, band interpolation and Boltzmann transport (15 atoms, 2 bands, 147 irreducible k-points): 2 s on 4 vCPUs (AMD EPYC).", "Together these used 30 vCPU-minutes."]}}